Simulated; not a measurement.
{"subject": "Diffusion of one Pt adatom on Si(100)-(2×1), with one OH and one H on each dimer, and every OH on the same side of the row", "series": ["Adatoms on Si(100)-(2×1), with one OH and one H on each dimer, and every OH on the same side of the row, in which the adatom changes"], "substrate": "The cell has H₂₄O₄Si₅₆ and one adatom, in 10.87 × 10.87 Å at 90°, and is 26.5 Å high. The slab was cut from the bulk crystal, with 7 atomic layers and an H-capped back. The lowest 2 layers and their H are held. The best arrangements from annealing with the learned potential PET-MAD-S were at most 0.01 eV lower in DFT. Its lattice constants are r²SCAN+rVV10's. The clean slab was relaxed in each semilocal method, also from one random shake, which found nothing lower by over 0.02 eV.", "method": {"r²SCAN+rVV10": "Plane-wave PAW in the DFT code, with a cutoff of 570 eV (the middle of a smooth one), 2 × 2 k-points shifted off Γ, Gaussian smearing of 0.01 eV extrapolated to zero, and a dipole correction. Spin is collinear, with a free moment. Each site and saddle is converged to 0.03 eV/Å on DFT's own forces, and each saddle's DFT curvature along its path is negative or nearly zero, unless a doubt says otherwise. Forces had an SCF tolerance of 1e-6 eV an atom, which is looser than the default. Each energy had the default, and the program's search for lower electronic states.", "rev-vdW-DF2": "Converged in the same way in the same cell, with a cutoff of 510 eV. r²SCAN+rVV10's points didn't give its barriers, so it had a search of its own, from those paths.", "PBEsol": "Converged in the same way in the same cell, with a cutoff of 510 eV. r²SCAN+rVV10's points didn't give its barriers, so it had a search of its own, from those paths.", "HSE06+D3(BJ)": "Single points on r²SCAN+rVV10's structures, at 510 eV, with the search for lower electronic states. D3 has its published weights, under which its coefficients can jump along a path, so the barriers are HSE06's without it. Only each route's highest saddle was repeated.", "search": "The learned potential PET-MAD-S v1.6.0, corrected to this case's 682 r²SCAN+rVV10 points, proposed the structures. From 25 unlike places it found 36 sites and traced 204 paths between sites. Exchange with the surface's atoms isn't covered. Every energy here is DFT's, but which sites a saddle joins, and the stability of each point in other directions, rest on that corrected potential. Two uncorrected potentials also relaxed starts on and between the surface's caps. DFT tried 4 proposals of theirs, which gave no site under the lowest until then. One more round let routes stop at minima beneath the surface that lie above the lowest site, and gave no clearly lower route on the corrected potential.", "left_out": "The energies have no zero-point or thermal part, and no spin–orbit coupling. The cell is neutral, and the surface has no defects but those named."}, "known_errors": ["Against 87 measured barriers on flat faces, mostly of metals, r²SCAN+rVV10's median error is 26% (0.08 eV), more often too high than too low, which misses our mark of 20%. Between cases that share an adatom or a substrate and differ by over 0.1 eV, it has the right order in 169 of 186 pairs, with a mean error of 47% of the mean difference. The measurements have errors too, and those of different laboratories sometimes differ severalfold. Only 9 of them aren't on metals (Ge(001), Si(001), TiO2(110), graphene), and there the median error is 31% (0.09 eV), or 26% in PBEsol.", "Against 26 measured adsorption energies of metal atoms, nearly all on metals, r²SCAN+rVV10's median error is 26% (0.53 eV; always guessing the measured median gives 15%), and it binds too strongly in 21. That misses our mark of 10%.", "A harder search from other starts, begun on another potential, was made for 19 random cases of this sort (4 slower ones, on the less symmetric faces above all, had not ended, and may do worse). It changed 1 of 18 barriers by over 0.03 eV (+0.12 eV), and 3 more had a value in only one of the searches. Rearranged structures are only met by chance, and it met one over 0.1 eV below the usual search's lowest in 4 of those cases. In one its lowest site was 0.1 eV (3%) lower.", "Thicker or wider slabs of this sort weren't tried with an adatom."], "meanings": "An adsorption energy is from the clean slab and the free atom, and is negative where the atom binds. A barrier for hopping is the highest saddle on the lowest route that was found from the adatom's lowest site to a copy of it, less that site's energy. A structure counts as rearranged, and not as a site, if an atom of the slab has left its place, or if the adatom lies over 2 Å below where it would touch the slab from above (by covalent radii). The capping O isn't counted in that height, so a site may lie between the caps or under them. At a site no such O has come off the slab. Hydrogen isn't counted in that height, and at a site the hydrogens may have turned, and one may have left its atom, by up to 4.2 Å.", "doubts": ["Some of these results are doubtful; see the notes after them."], "energies_eV": {"barrier for hopping, in the easiest direction": {"r²SCAN+rVV10": 0.17, "rev-vdW-DF2": 0.265, "PBEsol": 0.433, "HSE06": 0.242}, "barrier for hopping, in any other direction": {"r²SCAN+rVV10": 1.021, "PBEsol": 0.884, "HSE06": 1.155}, "adsorption energy": {"r²SCAN+rVV10": -5.181, "rev-vdW-DF2": -5.116, "PBEsol": -5.735, "HSE06+D3(BJ)": -4.8}, "adsorption energy in a structure with a surface bond to H opened": {"r²SCAN+rVV10": -5.096, "rev-vdW-DF2": -4.909, "PBEsol": -5.653}, "adsorption energy in the rearranged structure": {"r²SCAN+rVV10": -5.427}}, "not_found": ["rev-vdW-DF2 has no barrier for hopping in any other direction, as its search was stopped before it had converged both the site and the saddle."], "agreement_between_methods": ["The barrier for hopping spans 0.263 eV among these 4 methods, or 95% of their mean size.", "The adsorption energy spans 0.935 eV among these 4 methods, or 18% of their mean size.", "The adsorption energy in a structure with a surface bond to H opened spans 0.744 eV among these 3 methods, or 14% of their mean size.", "They agree on the sign of each energy that more than one of them gives."], "routes_in_r²SCAN+rVV10": {"barrier for hopping, in the easiest direction": "The route runs along the dimer rows. On the corrected potential the route has 11 moves, of 1.7, 0.1, 0.2, 0.0, 1.1, 1.7, 1.8, 0.0, 0.2, 0.1 and 1.7 Å, and advances by (-2.7, -2.7) Å. A move of under 0.3 Å is the surface's own rearrangement, such as a dimer's flip.", "barrier for hopping, in any other direction": "The route runs across the dimer rows. On the corrected potential the route has 9 moves, of 0.1, 1.5, 0.1, 2.2, 5.7, 0.1, 0.1, 1.5 and 0.1 Å, and advances by (5.4, -5.4) Å. A move of under 0.3 Å is the surface's own rearrangement, such as a dimer's flip. At its highest saddle it is mostly the surface's atoms that move."}, "sites_and_saddles_in_r²SCAN+rVV10": {"lowest site": {"nearest_neighbours_A": "2 Si at 2.24", "height_over_the_clean_slab's_outermost_atom_A": -0.53, "most_displaced_atom_of_the_slab_but_any_H_that_keeps_its_bond": "O, by 1.28 Å, with its neighbours 1 H at 0.96, 1 Si at 1.67 Å", "adatom's_Bader_charge_e": -1.29, "adatom's_Hirshfeld_moment_muB": 0.0, "highest_filled_and_lowest_empty_level_at_the_sampled_k_points_from_the_vacuum_eV": {"r²SCAN+rVV10": [-4.8, -3.18], "HSE06+D3(BJ)": [-5.05, -2.99]}, "atoms_around_the_adatom_A": "Pt 0.00 0.00 0.00; Si -1.23 1.24 -1.41; Si 1.26 -1.24 -1.38; H 2.08 -2.06 -0.43; O -2.11 2.20 -0.36; H -2.90 1.81 0.01; H 1.04 3.53 0.60; Si -0.04 -2.69 -2.70; Si -2.66 -0.08 -2.72; Si 0.09 2.69 -2.70; Si 2.70 0.05 -2.71"}, "saddle of the hop in the easiest direction": {"energy_over_the_lowest_site_eV": 0.17, "nearest_neighbours_A": "1 Si at 2.25, 1 Si at 2.26", "height_over_the_clean_slab's_outermost_atom_A": -1.1, "most_displaced_atom_of_the_slab_but_any_H_that_keeps_its_bond": "O, by 1.32 Å, with its neighbours 1 H at 0.96, 1 Si at 1.66 Å", "adatom's_Bader_charge_e": -1.26, "adatom's_Hirshfeld_moment_muB": 0.0, "highest_filled_and_lowest_empty_level_at_the_sampled_k_points_from_the_vacuum_eV": {"r²SCAN+rVV10": [-4.92, -3.42], "HSE06+D3(BJ)": [-5.2, -3.25]}, "adatom's_rough_share_of_the_motion_along_the_path": 0.64, "atoms_around_the_adatom_A": "Pt 0.00 0.00 0.00; Si -0.44 2.04 -0.84; Si 2.06 -0.52 -0.79; Si -1.85 0.69 -2.15; Si 0.82 -1.97 -2.15; Si -2.69 -1.13 -0.91; O -2.97 -0.76 0.70; H 2.89 -1.24 0.23; Si -0.99 -2.85 -0.93; O -1.28 3.00 0.23; H -0.65 -3.22 0.48; H -3.41 0.08 0.87; Si -0.49 -0.62 -3.57; H -0.79 3.71 0.65; Si 0.93 3.40 -2.16; Si 3.49 0.80 -2.11"}, "saddle of the hop in another direction": {"energy_over_the_lowest_site_eV": 1.021, "nearest_neighbours_A": "1 H at 1.65, 1 Si at 2.30, 1 Si at 2.42, 1 Si at 2.43, 1 Si at 2.69", "height_over_the_clean_slab's_outermost_atom_A": -1.09, "most_displaced_atom_of_the_slab_but_any_H_that_keeps_its_bond": "H, by 1.61 Å, with its neighbours 1 Pt at 1.65 Å", "adatom's_Hirshfeld_moment_muB": 0.0, "highest_filled_and_lowest_empty_level_at_the_sampled_k_points_from_the_vacuum_eV": {"r²SCAN+rVV10": [-5.13, -3.75], "HSE06+D3(BJ)": [-5.42, -3.57]}, "adatom's_rough_share_of_the_motion_along_the_path": 0.05, "atoms_around_the_adatom_A": "Pt 0.00 0.00 0.00; H 1.00 0.65 1.14; Si -0.21 -2.10 -0.91; Si 1.85 1.12 -1.09; Si -2.30 0.34 -0.70; Si 1.15 -0.74 -2.32; H 0.61 -2.97 0.00; H -0.30 2.82 1.12; Si 0.33 2.97 -1.03; Si -1.45 1.96 -2.19; O -3.16 1.03 0.55; O 0.06 3.48 0.52; Si -0.21 0.59 -3.67; H -3.84 0.49 0.95"}, "other site 1": {"energy_over_the_lowest_site_eV": 0.01, "nearest_neighbours_A": "1 Si at 2.25, 1 Si at 2.31, 1 Si at 2.50", "height_over_the_clean_slab's_outermost_atom_A": -1.58, "most_displaced_atom_of_the_slab_but_any_H_that_keeps_its_bond": "O, by 1.29 Å, with its neighbours 1 H at 0.96, 1 Si at 1.66 Å", "adatom's_Hirshfeld_moment_muB": 0.0, "highest_filled_and_lowest_empty_level_at_the_sampled_k_points_from_the_vacuum_eV": {"r²SCAN+rVV10": [-4.86, -3.55]}, "atoms_around_the_adatom_A": "Pt 0.00 0.00 0.00; Si -0.22 2.21 -0.37; Si 2.24 -0.47 -0.28; Si -1.67 0.80 -1.67; Si 1.02 -1.91 -1.69; Si -2.53 -1.05 -0.36; Si -0.78 -2.79 -0.41; Si -0.32 -0.56 -3.09; H 3.01 -1.15 0.80; O -3.14 -0.69 1.14; O -0.75 3.23 0.83; H -0.42 -3.26 0.96; H -1.37 2.87 1.46; Si 1.15 3.53 -1.70; Si 3.68 0.86 -1.59"}, "other site 2": {"energy_over_the_lowest_site_eV": 0.011, "nearest_neighbours_A": "1 Si at 2.25, 1 Si at 2.31, 1 Si at 2.50", "height_over_the_clean_slab's_outermost_atom_A": -1.57, "most_displaced_atom_of_the_slab_but_any_H_that_keeps_its_bond": "O, by 1.20 Å, with its neighbours 1 H at 0.96, 1 Si at 1.66 Å", "adatom's_Hirshfeld_moment_muB": 0.0, "highest_filled_and_lowest_empty_level_at_the_sampled_k_points_from_the_vacuum_eV": {"r²SCAN+rVV10": [-4.86, -3.56]}, "atoms_around_the_adatom_A": "Pt 0.00 0.00 0.00; Si -2.20 0.22 -0.37; Si 0.47 -2.24 -0.29; Si -0.79 1.68 -1.68; Si 1.91 -1.02 -1.69; Si 1.05 2.55 -0.37; Si 2.79 0.79 -0.42; Si 0.55 0.33 -3.10; H 1.16 -3.01 0.79; O -3.23 0.74 0.82; H 3.25 0.44 0.96; O 0.69 3.16 1.13; H -2.87 1.36 1.46; Si -3.52 -1.14 -1.71; Si -0.86 -3.68 -1.60"}, "rearranged structure": {"energy_over_the_lowest_site_eV": -0.246, "place": "beneath the surface", "nearest_neighbours_A": "2 Si at 2.36, 1 Si at 2.38, 2 Si at 2.47, 1 Si at 2.67", "height_over_the_clean_slab's_outermost_atom_A": -3.4, "most_displaced_atom_of_the_slab_but_any_H_that_keeps_its_bond": "Si, by 0.18 Å", "adatom's_Hirshfeld_moment_muB": 0.0, "highest_filled_and_lowest_empty_level_at_the_sampled_k_points_from_the_vacuum_eV": {"r²SCAN+rVV10": [-4.6, -3.45]}, "atoms_around_the_adatom_A": "Pt 0.00 0.00 0.00; Si -2.27 -0.62 0.22; Si 0.62 2.27 0.22; Si -1.29 1.30 1.52; Si 2.09 0.73 -1.10; Si -0.73 -2.09 -1.10; Si 0.66 -0.66 -2.50; H -1.02 1.01 2.96; Si 3.46 -0.72 0.16; Si 0.71 -3.48 0.15; Si -0.71 3.45 -1.31; Si -3.45 0.70 -1.30; Si 2.48 -2.50 1.37; Si -2.06 2.06 -2.61; Si -0.69 0.68 -3.91; O 1.94 -2.12 2.90"}, "structure with a surface bond to H opened": {"found": "Apart from the search, by a relaxation that began with the atom inside such a bond. Here one Si–H bond has gone from 1.49 to 3.00 Å, with that H 1.60 Å from the adatom. Any other method relaxed this structure.", "nearest_neighbours_A": "1 H at 1.60, 1 H at 1.77, 1 Si at 2.30, 1 Si at 2.32, 1 Si at 2.45", "height_over_the_clean_slab's_outermost_atom_A": -0.93, "most_displaced_atom_of_the_slab_but_any_H_that_keeps_its_bond": "H, by 1.76 Å, with its neighbours 1 Pt at 1.60 Å", "adatom's_Hirshfeld_moment_muB": 0.0, "atoms_around_the_adatom_A": "Pt 0.00 0.00 0.00; H 0.51 0.36 1.48; H -1.23 -1.19 0.47; Si 0.91 1.79 -1.12; Si -1.81 -0.89 -1.14; Si 0.08 -0.01 -2.45; Si -0.79 3.51 -1.09; Si -3.54 0.79 -1.09; H -3.44 1.66 0.99; H 1.85 -3.50 0.86; O -1.33 3.91 0.43; Si 1.47 -1.48 -3.62"}}, "in_the_other_searches": {"rev-vdW-DF2": {"lowest site": {"nearest_neighbours_A": "2 Si at 2.26", "size_of_the_adatom's_moment_muB": 0.0}, "saddle of the easiest hop": {"nearest_neighbours_A": "1 Si at 2.39, 1 Si at 2.40, 1 Si at 2.43, 2 Si at 2.50, 1 Si at 2.74", "size_of_the_adatom's_moment_muB": 0.0}}, "PBEsol": {"lowest site": {"nearest_neighbours_A": "1 Si at 2.37, 1 Si at 2.39, 1 Si at 2.42, 1 Si at 2.44, 1 Si at 2.46, 1 Si at 2.54, 1 Si at 2.55", "size_of_the_adatom's_moment_muB": 0.0}, "saddle of the easiest hop": {"nearest_neighbours_A": "1 Si at 2.32, 1 Si at 2.35, 1 Si at 2.43, 1 Si at 2.51, 1 Si at 2.64, 1 Si at 2.69, 1 Si at 2.71", "size_of_the_adatom's_moment_muB": 0.0}}}, "clean_surface": {"band_edges_on_a_Γ_centred_2x2_mesh_from_the_vacuum_eV": {"r²SCAN+rVV10": [-4.86, -3.55], "HSE06+D3(BJ)": [-5.15, -3.41]}, "the_same_at_the_k_points_of_the_adatom's_runs,_which_can_miss_the_edges": {"r²SCAN+rVV10": [-4.92, -3.38], "HSE06+D3(BJ)": [-5.21, -3.23]}}, "free_atom": {"moment_muB": {"r²SCAN+rVV10": 2.0, "rev-vdW-DF2": 2.0, "PBEsol": 2.0, "HSE06+D3(BJ)": 2.0}, "has_fractional_occupations_in": ["rev-vdW-DF2", "PBEsol"]}, "notes_on_the_results": {"doubts": ["The search's lowest site opens no bond of the surface's caps. A separate start, with the atom inside one of the surface's bonds to H, ended with one Si–H bond open, 0.08 eV higher in r²SCAN+rVV10. That is only a local minimum, and other such structures, which can be far lower, weren't sought.", "The search in r²SCAN+rVV10, rev-vdW-DF2 and PBEsol ended with a site or path that DFT hadn't converged and that might change a barrier.", "The search in r²SCAN+rVV10, rev-vdW-DF2 and PBEsol stopped at its limit of paths or time, with rival routes untraced, so a barrier may be too high, and the direction that is called the easiest is only the easiest that was found.", "The search met a structure in which the atom has gone beneath the surface, or displaced or reacted with its atoms, and which is 0.25 eV lower in r²SCAN+rVV10 and 0.24 eV lower in PBEsol. So any barriers are those of a metastable adatom, and the barrier to that structure, which wasn't calculated, may be lower.", "In PBEsol a path between sites that is lower than the hop leads down into a rearranged structure, on the corrected potential. It wasn't counted as a hop, so the atom may well sink or react before it hops, and no rates are given.", "At the saddle of the hop in another direction one Si–H bond has gone from 1.49 to 2.43 Å, with that H 1.65 Å from the adatom. So that barrier is of a move that breaks or stretches such a bond, and only the corrected potential says that it's remade afterwards.", "At the other site 1 an atom far from the adatom has moved by 0.4 Å, so its energy probably depends on the cell's size."]}, "run_times": ["r²SCAN+rVV10 relaxation of a clean slab (84 atoms): 84 s on 16 vCPUs (AMD EPYC).", "search for sites and paths on the learned potential PET-MAD-S v1.6.0 (85 atoms): 3,606 s on 8 vCPUs (AMD EPYC).", "r²SCAN+rVV10 single points that steer the search in the DFT code, 167 runs (85 atoms): 53 to 515 s each on 16 vCPUs (AMD EPYC, AMD EPYC 9755, Intel Xeon, Intel Xeon 6975P-C, Intel Xeon Platinum 8488C).", "search for sites and paths on the learned potential PET-MAD-S v1.6.0, corrected to the DFT points so far, 19 runs (85 atoms): 2,128 to 10,232 s each on 16 vCPUs (AMD EPYC, Intel Xeon).", "r²SCAN+rVV10 points that settle a minimum, and its search for lower states, in the DFT code, 19 runs (85 atoms): 170 to 1,304 s each on 16 vCPUs (AMD EPYC, AMD EPYC 9755, Intel Xeon).", "r²SCAN+rVV10 points that settle a saddle, and its search for lower states, in the DFT code, 37 runs (85 atoms): 124 to 1,615 s each on 16 vCPUs (AMD EPYC, AMD EPYC 9755, Intel Xeon, Intel Xeon 6975P-C, Intel Xeon Platinum 8488C).", "search for sites between the caps, on the learned potential PET-MAD-S v1.6.0 (85 atoms): 175 s on 16 vCPUs (Intel Xeon).", "search for sites between the caps, on the learned potential PET-OMat-S v1.0.0 (85 atoms): 246 s on 16 vCPUs (AMD EPYC).", "r²SCAN+rVV10 single points that steer the search in the DFT code, 14 runs (85 atoms): 15 to 23 s each on one H100.", "r²SCAN+rVV10 points that settle a saddle, and its search for lower states, in the DFT code, 4 runs (85 atoms): 43 to 64 s each on one H100.", "r²SCAN+rVV10 points that settle a minimum, and its search for lower states, in the DFT code, 4 runs (85 atoms): 42 to 100 s each on one H100.", "r²SCAN+rVV10 single point of a clean slab, with the search for lower states, in the DFT code (84 atoms): 50 s on 16 vCPUs (AMD EPYC).", "r²SCAN+rVV10 states of a free atom in the DFT code (1 atoms): 323 s on 8 vCPUs (AMD EPYC).", "r²SCAN+rVV10 single point of a clean slab, for its band edges, in the DFT code (84 atoms): 11 s on one H200.", "rev-vdW-DF2 relaxation of a clean slab, 2 runs (84 atoms): 27 to 84 s each on 16 vCPUs (AMD EPYC).", "rev-vdW-DF2 points that settle a minimum, and its search for lower states, in the DFT code, 6 runs (85 atoms): 34 to 74 s each on one H100.", "PBEsol relaxation of a clean slab, 2 runs (84 atoms): 25 to 59 s each on 16 vCPUs (AMD EPYC, Intel Xeon).", "PBEsol points that settle a minimum, and its search for lower states, in the DFT code, 12 runs (85 atoms): 24 to 65 s each on one H100.", "r²SCAN+rVV10 single points for the adatom's vibrations in the DFT code, 2 runs (85 atoms): 16 to 17 s each on one H100.", "rev-vdW-DF2 single point of a clean slab, with the search for lower states, in the DFT code (84 atoms): 55 s on 16 vCPUs (AMD EPYC).", "rev-vdW-DF2 states of a free atom in the DFT code (1 atoms): 52 s on 8 vCPUs (AMD EPYC).", "rev-vdW-DF2 points that settle a saddle, and its search for lower states, in the DFT code, 28 runs (85 atoms): 30 to 130 s each on one H100.", "search for sites and paths on the learned potential PET-OMat-S v1.0.0, corrected to the DFT points so far, 7 runs (85 atoms): 3,583 to 7,768 s each on 16 vCPUs (AMD EPYC, Intel Xeon).", "rev-vdW-DF2 single points that steer the search in the DFT code, 76 runs (85 atoms): 14 to 43 s each on one H100.", "PBEsol single point of a clean slab, with the search for lower states, in the DFT code (84 atoms): 62 s on 16 vCPUs (AMD EPYC).", "PBEsol states of a free atom in the DFT code (1 atoms): 22 s on 8 vCPUs (AMD EPYC).", "PBEsol points that settle a saddle, and its search for lower states, in the DFT code, 20 runs (85 atoms): 25 to 90 s each on one H100.", "search for sites and paths on the learned potential PET-OMAD-S v1.0.0, corrected to the DFT points so far, 5 runs (85 atoms): 6,341 to 10,882 s each on 16 vCPUs (AMD EPYC, Intel Xeon).", "PBEsol single points that steer the search in the DFT code, 52 runs (85 atoms): 11 to 29 s each on one H100.", "HSE06+D3(BJ) single point of a clean slab, with the search for lower states, in the DFT code (84 atoms): 31 s on one H100.", "HSE06+D3(BJ) states of a free atom in the DFT code (1 atoms): 70 s on 8 vCPUs (AMD EPYC).", "HSE06+D3(BJ) single point of a clean slab, for its band edges, in the DFT code (84 atoms): 13 s on one H100.", "HSE06+D3(BJ) single points, with the search for lower states, in the DFT code (85 atoms): 50 s on one H100."]}